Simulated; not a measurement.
{"formula": "P4O6", "space_group": "P2_1/m", "property": "spin–orbit splittings at the band edges", "method": {"name": "r²SCAN with spin–orbit coupling", "program": "dft", "known_error": "In our tests on 11 semiconductors with no atom heavier than tellurium, r²SCAN's split-off energies were typically 5% under the measured ones (in Carrier and Wei, arXiv:cond-mat/0403409), while its gaps are usually too narrow, and its spin splittings have had only one test against measurement (Sakano et al., arXiv:1205.3005)."}, "notes": ["The bands, and so the gap, were made self-consistent with spin–orbit coupling, with no atom moved.", "The crystal has an inversion, which with time reversal keeps every level twofold, so no band's spins are split.", "Coordinates of k are in the reciprocal axes of the conventional cell.", "The remaining notes are on the crystal's structure and ground state.", "A real form can lie above another if it is made at high pressure or temperature. DFT can also misrank two forms, as r²SCAN puts rutile above anatase, and hcp Co above bcc.", "In a crystal of molecules, the gap in r²SCAN+rVV10 was typically 35 to 45% narrower than by G₀W₀ in our tests."], "structure": {"cell": {"a": 6.221, "b": 7.692, "c": 6.603, "beta": 109.76}, "sites": [["P", "2e", 0.1613, 0.25, 0.3684], ["P", "2e", 0.7595, 0.25, 0.5141], ["P", "4f", 0.2568, 0.5586, 0.8789], ["O", "2e", 0.0383, 0.25, 0.5537], ["O", "2e", 0.6697, 0.25, 0.0091], ["O", "4f", 0.0241, 0.0858, 0.2193], ["O", "4f", 0.3179, 0.5856, 0.6568]], "relaxed_in": "r²SCAN+rVV10", "starting_structure": "a measured one from the Crystallography Open Database"}, "values": {"r²SCAN_gap_without_the_coupling_eV": 3.9, "r²SCAN_gap_with_the_coupling_eV": 3.9, "valence_top_at": "zone-boundary point k = (0.5, 0, 0)", "conduction_bottom_at": "near k = (0.04, 0, −0.5)", "valence_spin_splitting_meV": 0, "valence_spin_splitting_coefficient_α_eV_Å": 0, "conduction_spin_splitting_meV": 0, "conduction_spin_splitting_coefficient_α_eV_Å": 0}, "ground_state": {"method": "r²SCAN+rVV10", "program": "dft", "energy_above_hull_meV_per_atom": 191, "magnetic_order": "none"}, "notes_on_the_results": {"notes": ["Without the coupling, neither edge is a threefold level that lies clear of the other bands, so no split-off energy is given.", "The remaining notes are on the crystal's structure and ground state.", "Its volume ends 10% smaller than in the measured structure from which it began. The calculation leaves out thermal and zero-point expansion.", "Another structure of this formula, one built by analogy in space group P2_1, whose strongest bonds, judged by their lengths, form layers, lies 26 meV per atom below the crystal."]}, "run_times": {"this_property": ["r²SCAN single point, 2 runs (20 atoms): 13 s (36 k-points) and 22 s (144 k-points) on 4 vCPUs (Intel Xeon).", "r²SCAN single point with band energies, 3 runs (20 atoms, 36 k-points): from 16 s (bands at 43 k-points) to 20 s (bands at 99 k-points) on 4 vCPUs (Intel Xeon), summing to 55 s.", "r²SCAN+SOC single point with band energies (20 atoms, 36 k-points, with a search for the band edges over many further k-points): 13 s on 16 vCPUs (Intel Xeon).", "Together these used 9.5 vCPU-minutes."]}}